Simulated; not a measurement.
{"material": "amorphous SiO₂/largely crystalline HfO₂ with an oxide layer of Li, at 10.9×10¹⁴ cations/cm²", "family": "thinner and thicker dipole layers between amorphous silica and largely crystalline hafnia", "design": {"dopant": "Li", "codopant": null, "share": 50, "cations": 12}, "added_cations_1e14_per_cm2": {"Li": 10.88}, "method": "Learned potentials made this structure. NEP89 quenched the two films, and PET-MAD relaxed them, and then, with every mass set to 25 u, melted the middle of the stack at 5000 K, held it at 3200 K for 4.5 ps, cooled it to 1400 K in 9 ps and then to 100 K, and relaxed it. r²SCAN at 500 eV (PAW, Γ point, dipole correction) then relaxed it for up to 12 steps, towards 0.12 eV/Å. Atoms tagged 0 stayed where the potentials put them, and those tagged 2 moved as one body. The undoped stacks' and crystalline oxides' values were calculated beforehand in the DFT code, with the same PAW files. A threshold shift is the vacuum step of a blank, which is the same stack with a layer of HfO₂, less this stack's. The blank's layer has as many cations as this one. What HSE06 adds to the blank is taken from a blank with eight. No cell was tested for whether bonds still join the silica to the hafnia.", "check_against_measurements": "At this dose the method failed its check. With La, Al and Y, mean shifts from the blank were 0.37 V off, where predicting no shift gives 0.29, though the three came out in the measured order. From the stack with no layer, which wasn't the check's zero, they were 0.20 V off. The measured values were interpolated or scaled from other doses, and the other elements and quantities are unchecked at this one. No measured shift was compared for Li.", "limits": "There is no silicon channel, gate metal or fixed charge, and the layer was put at the interface by hand. The potentials have no explicit long-range electrostatics. PET-MAD's energies favour large dipoles more than r²SCAN's do, so it probably exaggerates differences between layers. The slab's free faces can set its gap. The melt's height is fixed by an assumed volume for each oxide, which the added thickness mostly repeats.", "note": "This is one small glass. Its step scatters from glass to glass by 0.6 to 1.2 V, depending on the layer, so only the mean of many is a prediction. A state's shares are as the DFT code divides it among the atoms, and another division would give other shares.", "zero_of_the_shifts": "The blank only adds HfO₂ to HfO₂, which should shift nothing, yet its vacuum step lies 0.41 ± 0.05 V from that of the stack with no layer, for an unknown cause. So the zero of these shifts is unsure by about that much, and those from the blank were mostly more negative than the measured ones.", "threshold_shift_of_all_cells_V": {"mean": -1.073, "standard_error": 0.085, "cells": 125, "mean_from_the_stack_with_no_layer": -0.671}, "r2SCAN": {"vacuum_step_hafnia_less_silica_eV": -0.268, "slab_gap_eV": 4.327, "highest_filled_state_shares": {"Si": 0.0, "O": 0.96, "Hf": 0.04, "Li": 0.0}, "lowest_empty_state_shares": {"Si": 0.01, "O": 0.37, "Hf": 0.59, "Li": 0.04}, "threshold_shift_V": -1.808, "largest_force_left_eV_per_angstrom": 0.112, "dopants": {"Li": {"effective_coordination_number": 3.0, "oxygen_bond_angstrom": 1.968, "share_of_its_oxygens_on_Si": 0.61, "share_of_its_oxygens_on_Hf": 0.74}}, "Si_O_Si_bridges": 37, "oxygens_on_one_Si": 22, "O_O_bonds": 0}, "structure_from_the_learned_potentials": {"cell_angstrom": [10.5, 10.5, 28.0], "elements": "Si Si Si O O Si O Si O O O O O Si O Si O Si O O O Si O O Si O O O O O Si Si Si O Si Si O Si O O O O Si O Si O O O O O Si Si O O O Si Si O O O Si O O Si O O O O O O O O Hf O O O Hf O O O O O O O O O O O Hf Hf O O O O Hf O Hf Hf Hf Hf Hf O O O O Hf O Hf O Hf Hf O O O O Hf O O Hf O Hf Hf Hf O O Hf Hf O Hf Hf O O O O Hf O O O O O O O O O O Li Li Li Li Li Li Li Li Li Li Li Li O O O O O", "tags": "100000100111101010100010000011111100110000011010001111111110111101101000122212212212222111111221112121211212122211211122211221112212212111221221111111111111111111", "positions_angstrom": [[3.654, 4.741, 11.163], [4.351, 6.326, 8.829], [2.448, 8.462, 7.98], [2.838, 4.144, 6.14], [7.627, 9.33, 5.282], [5.653, 1.527, 7.729], [4.959, 0.97, 9.094], [7.677, 0.293, 5.976], [6.146, 0.677, 6.41], [2.401, 4.055, 10.288], [7.609, 7.456, 14.528], [3.95, 6.204, 10.372], [2.943, 5.246, 12.531], [7.079, 5.138, 6.082], [7.852, 3.147, 11.181], [1.261, 4.443, 6.39], [2.216, 0.899, 10.024], [0.442, 7.311, 6.331], [4.122, 9.788, 10.859], [1.574, 8.473, 6.596], [0.241, 3.421, 5.588], [9.214, 2.897, 5.905], [2.603, 7.918, 12.263], [8.537, 1.519, 5.246], [8.112, 7.9, 5.912], [5.745, 7.101, 8.67], [7.882, 7.853, 7.533], [10.353, 6.924, 7.781], [0.677, 6.035, 10.099], [10.337, 3.546, 10.248], [0.196, 7.376, 9.304], [9.25, 2.503, 10.887], [8.423, 7.696, 11.03], [9.677, 8.311, 10.145], [7.291, 6.694, 8.522], [4.309, 4.074, 6.818], [7.252, 8.677, 11.388], [9.014, 7.724, 13.826], [3.362, 9.729, 8.328], [4.557, 2.524, 7.131], [8.149, 4.062, 5.521], [8.451, 0.153, 7.394], [8.473, 1.536, 8.263], [10.071, 1.698, 12.065], [3.582, 0.205, 9.608], [7.405, 5.312, 7.674], [1.406, 8.459, 9.228], [3.285, 7.091, 7.894], [7.002, 2.208, 8.332], [9.685, 7.836, 5.478], [2.081, 10.423, 14.477], [3.463, 9.288, 12.251], [7.963, 6.506, 9.969], [4.945, 3.844, 11.204], [3.103, 2.67, 16.435], [8.378, 4.949, 17.617], [1.146, 7.474, 15.381], [9.138, 1.274, 9.711], [5.38, 9.963, 16.991], [4.376, 4.826, 8.253], [4.428, 3.194, 15.673], [1.606, 8.903, 14.756], [4.919, 2.41, 14.34], [0.99, 4.452, 9.626], [0.984, 4.418, 8.009], [8.653, 1.457, 15.439], [0.851, 0.982, 14.516], [9.368, 2.627, 7.503], [4.775, 7.327, 15.47], [7.318, 6.586, 5.348], [1.026, 5.926, 5.752], [5.529, 4.662, 5.893], [9.332, 1.468, 17.384], [3.746, 6.431, 20.932], [6.234, 1.185, 22.691], [3.746, 9.931, 20.933], [6.428, 2.987, 18.615], [6.276, 6.432, 20.734], [1.029, 6.427, 20.755], [4.51, 4.784, 15.497], [6.233, 4.683, 22.688], [3.434, 1.178, 22.752], [7.58, 1.062, 18.388], [8.673, 8.179, 22.754], [0.988, 4.678, 22.711], [6.234, 8.188, 22.684], [9.003, 2.924, 20.94], [7.707, 4.912, 19.106], [6.478, 9.829, 18.608], [9.397, 0.715, 13.722], [7.527, 8.159, 18.341], [2.158, 6.325, 14.876], [3.344, 0.215, 15.397], [6.275, 9.938, 20.73], [2.285, 6.429, 22.334], [10.332, 1.242, 19.168], [6.294, 6.486, 18.704], [6.291, 5.998, 14.96], [10.121, 1.176, 21.234], [0.695, 6.279, 18.549], [7.526, 9.93, 22.319], [9.099, 6.994, 12.344], [1.03, 9.93, 20.754], [5.678, 2.628, 16.672], [5.187, 4.643, 18.997], [2.285, 2.927, 22.334], [7.045, 5.708, 16.889], [10.118, 4.676, 21.237], [0.027, 8.208, 19.145], [7.526, 6.429, 22.321], [2.285, 9.929, 22.335], [9.003, 9.927, 20.938], [10.193, 7.142, 14.751], [5.089, 1.282, 19.018], [6.278, 2.928, 20.732], [1.384, 3.17, 18.607], [2.3, 1.348, 18.646], [9.576, 5.959, 17.318], [7.526, 2.926, 22.32], [3.433, 8.179, 22.751], [4.864, 4.681, 21.215], [3.715, 6.811, 13.683], [6.892, 2.373, 14.74], [1.03, 2.923, 20.752], [3.749, 2.93, 20.936], [1.019, 10.012, 18.621], [3.762, 0.76, 17.37], [10.393, 4.51, 19.207], [4.864, 8.182, 21.213], [4.866, 1.181, 21.214], [7.184, 4.215, 14.288], [0.989, 8.18, 22.712], [8.672, 4.676, 22.752], [2.171, 4.973, 18.103], [10.119, 8.179, 21.236], [10.152, 10.14, 17.147], [2.772, 9.57, 17.822], [7.427, 1.108, 13.273], [0.99, 1.18, 22.711], [8.676, 1.175, 22.753], [0.33, 2.763, 17.002], [9.003, 6.428, 20.942], [3.432, 4.68, 22.749], [5.052, 8.084, 19.059], [2.548, 0.005, 12.868], [1.412, 2.493, 15.565], [5.854, 7.675, 12.037], [6.486, 4.34, 12.287], [1.75, 1.551, 11.72], [4.077, 8.358, 17.301], [0.532, 10.484, 9.79], [1.494, 6.438, 11.908], [3.012, 5.512, 16.453], [9.28, 8.271, 17.563], [6.227, 2.91, 10.296], [6.621, 10.148, 12.313], [5.008, 9.256, 15.142], [8.17, 3.364, 17.277], [5.514, 6.136, 13.081], [9.299, 9.303, 13.555], [4.707, 8.844, 13.197], [1.238, 7.453, 16.97]]}, "structure_after_r2SCAN": {"cell_angstrom": [10.5, 10.5, 28.0], "elements": "Si Si Si O O Si O Si O O O O O Si O Si O Si O O O Si O O Si O O O O O Si Si Si O Si Si O Si O O O O Si O Si O O O O O Si Si O O O Si Si O O O Si O O Si O O O O O O O O Hf O O O Hf O O O O O O O O O O O Hf Hf O O O O Hf O Hf Hf Hf Hf Hf O O O O Hf O Hf O Hf Hf O O O O Hf O O Hf O Hf Hf Hf O O Hf Hf O Hf Hf O O O O Hf O O O O O O O O O O Li Li Li Li Li Li Li Li Li Li Li Li O O O O O", "tags": "100000100111101010100010000011111100110000011010001111111110111101101000122212212212222111111221112121211212122211211122211221112212212111221221111111111111111111", "positions_angstrom": [[3.64, 4.73, 11.132], [4.351, 6.326, 8.829], [2.448, 8.462, 7.98], [2.838, 4.144, 6.14], [7.627, 9.33, 5.282], [5.653, 1.527, 7.729], [4.958, 0.951, 9.086], [7.677, 0.293, 5.976], [6.146, 0.677, 6.41], [2.42, 4.03, 10.238], [7.504, 7.316, 14.439], [3.926, 6.189, 10.356], [2.901, 5.215, 12.486], [7.079, 5.138, 6.082], [7.887, 3.091, 11.194], [1.261, 4.443, 6.39], [2.219, 0.873, 10.052], [0.442, 7.311, 6.331], [4.145, 9.812, 10.905], [1.574, 8.473, 6.596], [0.241, 3.421, 5.588], [9.214, 2.897, 5.905], [2.587, 7.882, 12.206], [8.537, 1.519, 5.246], [8.112, 7.9, 5.912], [5.745, 7.101, 8.67], [7.882, 7.853, 7.533], [10.353, 6.924, 7.781], [0.655, 5.998, 10.099], [10.376, 3.483, 10.272], [0.202, 7.354, 9.313], [9.284, 2.443, 10.912], [8.434, 7.656, 11.063], [9.684, 8.277, 10.172], [7.291, 6.694, 8.522], [4.309, 4.074, 6.818], [7.291, 8.641, 11.492], [8.975, 7.621, 13.877], [3.362, 9.729, 8.328], [4.557, 2.524, 7.131], [8.149, 4.062, 5.521], [8.451, 0.153, 7.394], [8.473, 1.536, 8.263], [10.078, 1.586, 12.076], [3.588, 0.187, 9.629], [7.405, 5.312, 7.674], [1.41, 8.436, 9.227], [3.285, 7.091, 7.894], [7.002, 2.208, 8.332], [9.685, 7.836, 5.478], [2.028, 10.273, 14.525], [3.465, 9.236, 12.266], [7.965, 6.502, 9.967], [4.943, 3.844, 11.198], [3.08, 2.512, 16.55], [8.346, 4.855, 17.738], [1.111, 7.303, 15.409], [9.159, 1.243, 9.696], [5.287, 9.822, 17.097], [4.376, 4.826, 8.253], [4.405, 3.05, 15.806], [1.595, 8.726, 14.765], [4.851, 2.286, 14.439], [0.992, 4.421, 9.627], [0.984, 4.418, 8.009], [8.588, 1.363, 15.473], [0.789, 0.822, 14.581], [9.368, 2.627, 7.503], [4.683, 7.217, 15.508], [7.318, 6.586, 5.348], [1.026, 5.926, 5.752], [5.529, 4.662, 5.893], [9.264, 1.338, 17.443], [3.686, 6.317, 21.025], [6.174, 1.07, 22.784], [3.686, 9.816, 21.027], [6.394, 2.87, 18.712], [6.216, 6.317, 20.827], [0.969, 6.313, 20.848], [4.472, 4.642, 15.66], [6.173, 4.568, 22.782], [3.374, 1.063, 22.845], [7.519, 0.934, 18.464], [8.613, 8.065, 22.848], [0.928, 4.563, 22.804], [6.173, 8.073, 22.777], [8.943, 2.81, 21.033], [7.652, 4.828, 19.214], [6.41, 9.716, 18.704], [9.351, 0.622, 13.762], [7.457, 8.051, 18.452], [2.084, 6.17, 14.801], [3.261, 0.068, 15.487], [6.215, 9.824, 20.823], [2.225, 6.314, 22.428], [10.253, 1.151, 19.245], [6.224, 6.365, 18.803], [6.174, 5.866, 15.092], [10.061, 1.062, 21.328], [0.666, 6.152, 18.633], [7.466, 9.815, 22.412], [9.14, 6.946, 12.368], [0.97, 9.815, 20.847], [5.683, 2.498, 16.751], [5.14, 4.518, 19.081], [2.225, 2.812, 22.428], [7.016, 5.611, 16.977], [10.058, 4.561, 21.33], [-0.001, 8.084, 19.211], [7.466, 6.314, 22.415], [2.225, 9.814, 22.428], [8.942, 9.812, 21.031], [10.102, 7.036, 14.868], [5.027, 1.16, 19.106], [6.218, 2.813, 20.825], [1.298, 3.028, 18.709], [2.237, 1.217, 18.771], [9.52, 5.899, 17.437], [7.466, 2.811, 22.414], [3.373, 8.064, 22.844], [4.804, 4.566, 21.308], [3.65, 6.766, 13.663], [6.833, 2.261, 14.742], [0.97, 2.808, 20.846], [3.689, 2.815, 21.029], [0.937, 9.911, 18.724], [3.682, 0.619, 17.487], [10.323, 4.4, 19.282], [4.803, 8.068, 21.306], [4.806, 1.066, 21.308], [7.09, 4.113, 14.348], [0.929, 8.065, 22.805], [8.612, 4.561, 22.846], [2.124, 4.809, 18.216], [10.059, 8.064, 21.33], [10.079, 10.011, 17.232], [2.67, 9.439, 17.911], [7.405, 1.046, 13.255], [0.93, 1.066, 22.805], [8.616, 1.06, 22.846], [0.288, 2.609, 17.073], [8.943, 6.314, 21.036], [3.372, 4.566, 22.843], [4.978, 7.959, 19.156], [2.52, -0.084, 12.928], [1.39, 2.306, 15.668], [6.232, 7.746, 12.807], [6.344, 4.381, 12.408], [1.731, 1.426, 11.798], [3.982, 8.231, 17.433], [0.51, 10.536, 9.826], [1.422, 6.399, 11.933], [2.887, 5.376, 16.508], [9.199, 8.126, 17.681], [6.282, 3.003, 10.304], [6.594, 10.264, 12.081], [4.827, 9.221, 15.25], [8.151, 3.264, 17.414], [5.44, 6.023, 13.186], [9.255, 9.21, 13.682], [4.65, 8.788, 13.282], [1.302, 7.206, 16.991]]}, "run_times": ["melt and quench of 2 cells with the learned potential PET-MAD, 64 runs (162 atoms): 2,382 to 5,534 s each on 4 vCPUs (AMD EPYC, Intel Xeon).", "r²SCAN relaxation, 125 runs (162 atoms): 84 to 815 s each on 16 vCPUs (AMD EPYC, Intel Xeon).", "HSE06 single point, 4 runs (162 atoms): 413 to 590 s each on 16 vCPUs (AMD EPYC)."]}